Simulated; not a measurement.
{"formula": "SrSiO3", "space_group": "P-1", "property": "effective masses", "method": {"name": "r²SCAN without spin–orbit coupling or phonons, as the bare bands' conductivity masses, averaged over each edge's carriers at 300 K", "program": "The DFT code and BoltzTraP2 26.3.1"}, "notes": ["A carrier's mass is the harmonic mean over directions.", "The distance to the next band is the least at one k-point, among the states within 0.1 eV of the edge.", "Values are capped at 50 mₑ. A heavier mass is only rough, and the interpolation's noise can make it far too light.", "The remaining notes are on the crystal's structure and ground state.", "A real form can lie above another if it is made at high pressure or temperature. DFT can also misrank two forms, as r²SCAN puts rutile above anatase, and hcp Co above bcc.", "The gap in r²SCAN is typically 20 to 30% too narrow, by our tests."], "caution": "Some of these results are doubtful; see the notes after them.", "values": {"electron_mass_mₑ": 0.49, "electron_masses_by_direction_mₑ": {"at 33° from b": 0.45, "at 38° from the normal to the bc plane": 0.51, "at 21° from the normal to the ab plane": 0.52}, "electron_density_of_states_mass_mₑ": 0.49, "effective_density_of_conduction_states_at_300_K_per_cm3": 8.5e+18, "conduction_bottom_at": "Γ", "distance_to_the_next_conduction_band_eV": 1.2, "hole_mass_mₑ": 3.4, "hole_masses_by_direction_mₑ": {"at 37° from a": 1.2, "at 39° from the normal to the ac plane": 22, "at 4° from the normal to the ab plane": "over 50"}, "hole_density_of_states_mass_mₑ": 7.1, "effective_density_of_valence_states_at_300_K_per_cm3": 4.7e+20, "valence_top_at": "Γ", "distance_to_the_next_valence_band_eV": 0.13}, "structure": {"cell": {"a": 6.944, "b": 6.957, "c": 9.706, "alpha": 69.55, "beta": 83.26, "gamma": 75.48}, "sites": [["Sr", "2i", 0.0788, 0.4124, 0.3374], ["Sr", "2i", 0.2401, 0.2511, 0.9976], ["Sr", "2i", 0.4129, 0.7704, 0.3489], ["Si", "2i", 0.0444, 0.018, 0.7045], ["Si", "2i", 0.2692, 0.7698, 0.9787], ["Si", "2i", 0.3849, 0.6636, 0.7071], ["O", "2i", 0.032, 0.7413, 0.3943], ["O", "2i", 0.1336, 0.6035, 0.0555], ["O", "2i", 0.1364, 0.1009, 0.2611], ["O", "2i", 0.1372, 0.9938, 0.8621], ["O", "2i", 0.2342, 0.894, 0.6222], ["O", "2i", 0.2732, 0.4757, 0.7377], ["O", "2i", 0.3823, 0.8372, 0.0824], ["O", "2i", 0.4254, 0.3718, 0.4003], ["O", "2i", 0.4403, 0.6866, 0.8613]], "relaxed_in": "r²SCAN", "starting_structure": "a calculated one from the Materials Project"}, "ground_state": {"method": "r²SCAN", "program": "dft", "energy_above_hull_meV_per_atom": 16, "magnetic_order": "none"}, "notes_on_the_results": {"notes": ["Holes, whose edge lies at Γ: 1.21 mₑ at 37° from a, 21.5 at 39° from the normal to the ac plane and 78 at 4° from the normal to the ab plane, with a harmonic mean of 3.38. Their density-of-states mass, with all bands and valleys, is 7.10 mₑ. At the edge's own wavevector, the next band lies 0.34 eV lower. Among the states within 0.1 eV of the edge, that vertical distance falls to about 0.13 eV.", "The remaining notes are on the crystal's structure and ground state.", "The crystal lies 16 meV per atom above another structure of this formula, a measured one (COD 2006166) in space group C2/c."], "on_the_method": {"known_error": "We have no test on bands as narrow as its holes', whose masses depend strongly on the functional, and whose real carriers often hop as small polarons, while in our tests the electrons' masses of 12 semiconductors were 8% off HSE06's."}}, "run_times": {"this_property": ["r²SCAN single point with band energies, 6 runs (30 atoms, 24 k-points): from 6 s (bands at 1 k-point) to 50 s (bands at 320 k-points) on 16 vCPUs (AMD EPYC), summing to 3.3 min.", "BoltzTraP2, band interpolation and Boltzmann transport (30 atoms, 7 bands, 603 irreducible k-points): 7 s on 4 vCPUs (AMD EPYC).", "Together these used 54 vCPU-minutes."]}}